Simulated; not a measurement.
{"formula": "Zn3(OH)2F4", "space_group": "Pnnm", "property": "spin–orbit splittings at the band edges", "method": {"name": "r²SCAN with spin–orbit coupling", "program": "dft", "known_error": "In our tests on 11 semiconductors with no atom heavier than tellurium, r²SCAN's split-off energies were typically 5% under the measured ones (in Carrier and Wei, arXiv:cond-mat/0403409), while its gaps are usually too narrow, and its spin splittings have had only one test against measurement (Sakano et al., arXiv:1205.3005)."}, "notes": ["The bands, and so the gap, were made self-consistent with spin–orbit coupling, with no atom moved.", "The crystal has an inversion, which with time reversal keeps every level twofold, so no band's spins are split.", "Coordinates of k are in the reciprocal axes of the conventional cell.", "The remaining notes are on the crystal's structure and ground state.", "The gap in r²SCAN is typically 20 to 30% too narrow, by our tests."], "structure": {"cell": {"a": 4.63, "b": 5.325, "c": 8.856}, "sites": [["Zn", "2a", 0, 0, 0], ["Zn", "4f", 0, 0.5, 0.1777], ["O", "4g", 0.2049, 0.3238, 0], ["H", "4g", 0.4118, 0.2987, 0], ["F", "8h", 0.2376, 0.3246, 0.3363]], "relaxed_in": "r²SCAN", "starting_structure": "a guess, made by putting other elements into another crystal's structure, and relaxing or resizing it with learned potentials"}, "values": {"r²SCAN_gap_without_the_coupling_eV": 3.83, "r²SCAN_gap_with_the_coupling_eV": 3.83, "valence_top_at": "near k = (0.42, 0.5, 0.5)", "conduction_bottom_at": "Γ", "valence_spin_splitting_meV": 0, "valence_spin_splitting_coefficient_α_eV_Å": 0, "conduction_spin_splitting_meV": 0, "conduction_spin_splitting_coefficient_α_eV_Å": 0}, "ground_state": {"method": "r²SCAN", "program": "dft", "energy_above_hull_meV_per_atom": 4, "magnetic_order": "none"}, "notes_on_the_results": {"notes": ["Without the coupling, neither edge is a threefold level that lies clear of the other bands, so no split-off energy is given.", "The remaining notes are on the crystal's structure and ground state.", "The crystal's relaxation began in space group P2_1/c with 22 atoms in the primitive cell, and ended within 0.03 Å of the higher symmetry of space group Pnnm."]}, "run_times": {"this_property": ["r²SCAN+SOC single point with band energies (22 atoms, 48 k-points, with a search for the band edges over many further k-points): 26 s on 16 vCPUs (Intel Xeon)."]}}